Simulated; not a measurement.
{"formula": "Zr3SiO", "space_group": "Cmcm", "property": "plasma frequency and Fermi velocity", "method": {"name": "r²SCAN", "program": "The DFT code and BoltzTraP2 26.3.1", "known_error": "In our tests on 28 metals, its plasma frequencies missed the measured ones by 13% in the median and were mostly too high, most of all in the magnets Fe and FeSn, at 1.7 and 2.6 times the measured."}, "notes": ["BoltzTraP2 interpolated the bands from 1540 irreducible k-points. The sums over the Fermi surface are at 300 K, without spin–orbit coupling. The plasma frequency is Drude's, unscreened. All electrons are taken to have one mean free path λ, which isn't calculated. Correlations that make electrons heavier are left out."], "structure": {"cell": {"a": 3.508, "b": 11.071, "c": 8.498}, "sites": [["Zr", "4c", 0, 0.0593, 0.25], ["Zr", "8f", 0, 0.3618, 0.055], ["Si", "4c", 0, 0.7441, 0.25], ["O", "4a", 0, 0, 0]], "relaxed_in": "r²SCAN", "starting_structure": "a calculated one from the Open Quantum Materials Database"}, "values": {"plasma_frequency_eV": 3.01, "rms_fermi_velocity_1e5_m_per_s": 4.23, "resistivity_times_mean_free_path_1e-16_ohm_m2": 25.6, "lowest_plasma_frequency_eV": 1.93, "highest_plasma_frequency_eV": 3.68, "resistivity_times_mean_free_path_along_best_axis_1e-16_ohm_m2": 19.6, "resistivity_times_mean_free_path_along_worst_axis_1e-16_ohm_m2": 54.2}, "ground_state": {"method": "r²SCAN", "program": "dft", "energy_above_hull_meV_per_atom": 18, "magnetic_order": "none"}, "notes_on_the_results": {"notes": ["The plasma frequency is 3.68 eV along c, 3.13 along a and 1.93 along b, with a root mean square of 3.01. On their own k-mesh, these sums have 0.32 states per eV and atom at the Fermi level.", "The resistivity times λ is 19.6 × 10⁻¹⁶ Ω m² along c, 20.9 along a and 54.2 along b, with a harmonic mean of 25.6."]}, "run_times": {"this_property": ["r²SCAN single point with band energies, 7 runs (10 atoms, 288 k-points): from 8 s (bands at 88 k-points) to 36 s (bands at 1,540 k-points) on 16 vCPUs (AMD EPYC), summing to 1.8 min.", "BoltzTraP2, band interpolation and Boltzmann transport, 4 runs (10 atoms, 6 bands): from 4 s (88 irreducible k-points) to 17 s (1,540 irreducible k-points) on 4 vCPUs (AMD EPYC), summing to 33 s.", "Together these used 31 vCPU-minutes."]}}